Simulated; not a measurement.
{"formula": "MgBi2", "space_group": "Cmcm", "property": "electric field gradients and quadrupole couplings", "method": {"name": "r²SCAN+rVV10", "program": "dft", "known_error": "In our tests on 74 crystals, 83 quadrupole couplings of various elements lay typically 10% from the measured ones, and within 25% four times in five, though small ones can be far off."}, "notes": ["The gradients are for atoms at rest. Vzz is the tensor's principal value of largest size. A coupling is the size of eQVzz/h, for the isotope's tabulated quadrupole moment Q (Stone, IAEA, INDC(NDS)-0833, 2021, and for Bi arXiv:2503.19488). The gradients are calculated with harder PAW data than usual, which can change the gradients at elements other than Bi by about a tenth.", "Spin–orbit coupling is left out, which can move the gradients at and beside Bi. In our tests it moved some heavy elements' by next to nothing, and Bi's in Bi₂Se₃ by over half."], "caution": "Some of these results are doubtful; see the notes after them.", "structure": {"cell": {"a": 11.926, "b": 5.429, "c": 5.415}, "sites": [["Mg", "4c", 0, 0.1969, 0.25], ["Bi", "8g", 0.1306, 0.7016, 0.25]], "relaxed_in": "r²SCAN+rVV10", "starting_structure": "a calculated one from the Alexandria database"}, "values": {"sites": {"Mg": {"Vzz_1e21_V_per_m2": 0.6, "asymmetry": 0.04, "isotope": "25Mg", "quadrupole_coupling_size_MHz": 2.9, "highest_NQR_line_MHz": 0.871}, "Bi": {"Vzz_1e21_V_per_m2": 24.8, "asymmetry": 0.55, "Vzz_axis": "towards a neighbouring Bi", "isotope": "209Bi", "quadrupole_coupling_size_MHz": 253, "highest_NQR_line_MHz": 41.1}}}, "ground_state": {"method": "r²SCAN+rVV10", "program": "dft", "energy_above_hull_meV_per_atom": 133, "magnetic_order": "none"}, "notes_on_the_results": {"notes": ["By Löwdin's projections, Bi's p orbital along the axis of Vzz holds 1.05 electrons, and the two across it 1.27 each on average. These counts move charge from anions to cations, so they compare only between sites with like neighbours, and to about 0.03 electron. In our tests such counts followed large changes of a gradient, but not always those of about 10%.", "At Mg, a coarser mesh of k-points may change the gradient by up to a quarter, or by 0.04 × 10²¹ V/m² where it is small.", "The remaining notes are on the crystal's structure and ground state.", "Another structure of this formula, one from the Materials Project in space group C2/m, lies 23 meV per atom below the crystal."]}, "run_times": {"this_property": ["r²SCAN+rVV10 single point with electric field gradients, 2 runs (6 atoms, 800 eV cutoff): 25 s (2,200 k-points) and 53 s (1,152 k-points) on 16 vCPUs.", "r²SCAN+rVV10 single point (6 atoms, 504 k-points): 55 s on 4 vCPUs (Intel Xeon).", "Together these used 24 vCPU-minutes."]}}